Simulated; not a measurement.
{"formula": "Ca3In2Ga9", "space_group": "Immm", "property": "optical response and colour of a metal", "method": {"name": "r²SCAN", "program": "dft", "known_error": "In our tests on 21 metals, its reflectance near 633 nm missed the measured one by 4 percentage points in the median, but by 19 to 28 in copper, TiN and AuAl₂, and in an earlier test by 38 in VN."}, "notes": ["The spectrum is that of independent particles, without local fields or spin–orbit coupling. The free electrons' damping isn't calculated, but taken as 0.1 eV. The transitions between bands are smeared by 0.1 eV, and their lifetimes, which would smooth peaks and dips, are left out.", "A reflectance is a flat surface's at normal incidence, and the colour is that of its mirror reflection in daylight. They and ε are means over polarisations. The film is free-standing and has that mean ε, and the sunlight is AM1.5G. The sphere is far smaller than the wavelength, and a value for a range is a mean over photon energy.", "The lowest plasmon is taken as the first energy at which ε₁ rises through zero with an ε₂ under 2, or under 5 if that zero is sharp. The strongest peak of energy loss can lie far higher. Over 8 eV ε₁ often grazes zero, so the plasmon can be many eV wide, and another zero could have counted. Its energy hasn't been tested against measurement."], "values": {"unscreened_plasma_energy_of_free_electrons_eV": 5.26, "least_unscreened_plasma_energy_over_polarisations_eV": 4.68, "polarisation_of_plasmon_and_onset": "along c", "lowest_plasmon_eV": 12.95, "interband_onset_eV": null, "reflectance_percent": {"450 nm": 67, "550 nm": 65, "633 nm": 64, "650 nm": 63}, "permittivity_at_633_nm": {"ε1": -4.5, "ε2": 32}, "interband_ε2": {"0.5 eV": 94, "0.75 eV": 46, "1 eV": 31, "1.25 eV": 26, "1.5 eV": 24, "2 eV": 31, "3 eV": 18, "5 eV": 4.8}, "plasmonic_quality_−ε1/ε2_at_633_nm": 0.14, "colour_CIELAB": {"L*": 84, "a*": 1, "b*": -2, "C*": 2}, "sunlight_absorbed_by_an_opaque_piece_percent": 32, "daylight_through_a_10_nm_film_percent": 14, "width_of_hyperbolic_range_eV": 0.0, "absorption_of_a_small_sphere_in_water_um2_per_um3": {"400 to 700 nm": 9.8, "700 to 1350 nm": 4.7}, "mean_interband_ε2_from_800_to_2500_nm": 39}, "structure": {"cell": {"a": 4.277, "b": 10.26, "c": 13.408}, "sites": [["Ca", "2a", 0, 0, 0], ["Ca", "4i", 0, 0, 0.3158], ["In", "4h", 0, 0.2122, 0.5], ["Ga", "2d", 0.5, 0, 0.5], ["Ga", "8l", 0, 0.2683, 0.157], ["Ga", "8l", 0, 0.378, 0.3345]], "relaxed_in": "r²SCAN", "starting_structure": "a calculated one from the Alexandria database"}, "ground_state": {"method": "r²SCAN", "program": "dft", "energy_above_hull_meV_per_atom": 55, "magnetic_order": "none"}, "notes_on_the_results": {"notes": ["The free electrons' plasma energy is 5.26 eV (5.4 along a, 4.7 along b and 5.7 along c). The plasmon is given for light polarised along c, where the crystal conducts best. With the transitions between bands, the lowest plasmon lies at 12.95 eV, where that polarisation's ε₁ rises through zero and ε₂, with the free electrons' part, is 0.14.", "Up to 8 eV, the mean ε₂ of the transitions between bands has a local peak of 32 at 1.9 eV. For light polarised along c, the ε₂ of the transitions between bands is already over 1 at 0.3 eV, the lowest energy that is looked at, so no onset is given. A clear window, in which it stays under 1 just above the plasmon, is looked for only where the plasmon lies under 5 eV.", "At 633 nm, depending on the polarisation, it reflects 62% along a, 61% along b and 67% along c, a contrast of 6 points.", "The absorption of a small sphere of it in water has no strong, clear peak between 0.5 and 5 eV, but rises to 83 μm² per μm³ by 5 eV. The sphere's plasmon needs ε₁ near −3.5 and a small ε₂.", "From 1.47 eV to 1.92 eV, ε₁ is negative for one polarisation and positive for another. But to count as hyperbolic it has to be larger in size than ε₂ in both, and no such range is 0.05 eV wide. Within that stretch it comes nearest at 1.57 eV, where ε is 5.7 + 20i along a, −2.4 + 26i along b and −8.6 + 30i along c."]}, "run_times": {"this_property": ["r²SCAN single point with independent-particle optics (14 atoms, 288 k-points, 144-point k-mesh for the optics, 187 bands, k·p interpolation between the k-points): 84 s on 16 vCPUs (Intel Xeon)."]}}